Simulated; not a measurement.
{"formula": "Rb3Li3As2", "space_group": "R-3m", "property": "Bader charges", "method": {"name": "r²SCAN+rVV10, with Bader's analysis of the density", "program": "our DFT code", "known_error": "In our tests on over 100 crystals, our DFT code's and VASP's mean charges of an element differed by 0.01 e in the median, and by about 0.3 e at most, in perchlorates, where our DFT code's match a calculation with all the electrons."}, "notes": ["A Bader charge is not an oxidation state: in a salt it's usually smaller, and in an alloy it also counts how the atoms share the space.", "Our own script averages the atoms' charges, and gives any maximum of the density on a bond between two like atoms of a non-metal or metalloid to those atoms.", "The remaining notes are on the crystal's structure and ground state.", "The gap in r²SCAN+rVV10 is typically 20 to 30% too narrow, by our tests."], "values": {"mean_charges_e": {"Rb": 0.72, "Li": 0.84, "As": -2.34}, "mean_basin_volumes_Å3": {"Rb": 31.8, "Li": 4.7, "As": 67.0}}, "structure": {"cell": {"a": 6.158, "c": 22.237}, "sites": [["Rb", "3a", 0, 0, 0], ["Rb", "6c", 0, 0, 0.3989], ["Li", "9d", 0.5, 0, 0.5], ["As", "6c", 0, 0, 0.2438]], "relaxed_in": "r²SCAN+rVV10", "starting_structure": "a calculated one, made by putting other elements into a structure from the Materials Project or the Crystallography Open Database and relaxing it with the learned potential PET-OMat"}, "ground_state": {"method": "r²SCAN+rVV10", "program": "our DFT code", "energy_above_hull_meV_per_atom": 30, "magnetic_order": "none"}, "run_times": {"this_property": ["Our DFT code, r²SCAN+rVV10 single point with Bader charges (8 atoms, 196 k-points): 30 s on 4 vCPUs (Intel Xeon)."]}}